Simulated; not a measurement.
{"formula": "Li2MgSiO4", "space_group": "P2_1/c", "property": "phonon spectrum", "method": {"name": "harmonic phonons by finite displacements in r²SCAN", "program": "The DFT code for the forces and phonopy 4.13 for the interpolation, with our own scripts for the force constants and sums", "known_error": "In our tests of r²SCAN on insulators without moments, the highest optical frequency at Γ, without any longitudinal shift, was typically 1.3% from the measured one (91 crystals) and the entropy at 298 K 1.2% (62), with nine in ten within about 6 and 4%, but one soft polar mode was 30% too low."}, "notes": ["The force constants are from frozen waves at 8 distinct wavevectors, on a superlattice that is at least 9 Å across.", "The LO–TO splitting is from Born charges and ε∞ found by perturbation theory with r²SCAN.", "The optical frequencies at Γ are without the shift of the longitudinal modes.", "On a superlattice under 10 Å across the displacements may be off by 5% or more, since it has few of the long waves on which they rest.", "The sums over the modes are given whether or not the crystal survives to each temperature, and leave out anharmonicity and thermal expansion.", "An instability between the calculated wavevectors could be missed, as could a weak one to a uniform strain.", "The Debye temperature is that of a Debye spectrum with the same mean frequency, and can lie far from the usual one, which rests on the sound waves.", "The dispersion's lines are in the reciprocal axes of the conventional cell, and run from Γ up to the wave that doubles the primitive cell. A point with * is interpolated, which is least sure for the lowest branches, and can make a real mode imaginary. At ζ = 0 the longitudinal modes have their shift for that direction. On a superlattice under 10 Å across, a low mode with * can be off by half or more, as one was in our test of HfVGe. Only the lowest and the highest modes are listed, and … stands for the rest.", "Wavevectors q are in the reciprocal axes of the conventional cell.", "The remaining notes are on the crystal's structure and ground state.", "The gap in r²SCAN is typically 20 to 30% too narrow, by our tests."], "values": {"has_imaginary_modes": false, "highest_frequency_cm-1": 1042, "optical_frequencies_at_gamma_cm-1": [103, 128, 131, 149, 150, 156, 161, 182, 190, 205, 217, 220, 230, 236, 239, 244, 256, 270, 276, 288, 288, 290, 301, 305, 312, 317, 330, 336, 351, 354, 363, 366, 366, 381, 381, 385, 387, 398, 398, 400, 411, 411, 422, 424, 426, 447, 447, 452, 452, 469, 474, 475, 480, 486, 493, 494, 502, 508, 517, 524, 527, 530, 533, 550, 554, 555, 560, 565, 573, 574, 582, 582, 598, 607, 615, 630, 666, 842, 846, 850, 862, 879, 880, 896, 897, 901, 904, 917, 921, 925, 936, 943, 1034], "highest_longitudinal_frequency_at_gamma_cm-1": 1042, "frequencies_at_zone_boundary_cm-1": {"q = (0, 1/2, 0)": [66, 66, 71, 71, 121, 121, 156, 156, 168, 168, 194, 194, 203, 203, 217, 217, 225, 225, 249, 249, 268, 268, 287, 287, 302, 302, 307, 307, 326, 326, 335, 335, 358, 358, 372, 372, 384, 384, 388, 388, 396, 396, 415, 415, 419, 419, 424, 424, 449, 449, 456, 456, 475, 475, 484, 484, 495, 495, 503, 503, 506, 506, 523, 523, 533, 533, 550, 550, 563, 563, 572, 572, 582, 582, 599, 599, 621, 621, 656, 656, 843, 843, 858, 858, 880, 880, 897, 897, 903, 903, 921, 921, 930, 930, 1038, 1038], "q = (1/2, 0, 0)": [102, 110, 120, 133, 161, 161, 163, 169, 182, 187, 197, 201, 202, 204, 217, 218, 218, 227, 233, 235, 243, 244, 261, 264, 288, 288, 292, 297, 310, 314, 316, 318, 343, 361, 361, 369, 371, 387, 388, 395, 396, 406, 410, 416, 428, 435, 440, 449, 452, 455, 456, 462, 464, 468, 483, 491, 499, 502, 510, 511, 512, 513, 524, 527, 532, 533, 542, 548, 565, 565, 565, 574, 597, 598, 604, 607, 631, 634, 645, 652, 853, 854, 856, 863, 898, 898, 900, 912, 925, 930, 931, 946, 950, 954, 969, 981], "q = (1/2, 1/2, 0)": [108, 108, 135, 135, 159, 159, 168, 168, 187, 187, 190, 190, 197, 197, 206, 206, 210, 210, 230, 230, 261, 261, 274, 274, 290, 290, 296, 296, 301, 301, 332, 332, 351, 351, 365, 365, 376, 376, 389, 389, 408, 408, 408, 408, 422, 422, 428, 428, 460, 460, 466, 466, 484, 484, 487, 487, 489, 489, 506, 506, 522, 522, 525, 525, 532, 532, 542, 542, 557, 557, 578, 578, 595, 595, 607, 607, 632, 632, 646, 646, 853, 853, 860, 860, 897, 897, 906, 906, 925, 925, 941, 941, 959, 959, 970, 970], "q = (0, 1/2, 1/2)": [112, 112, 113, 113, 129, 129, 152, 152, 193, 193, 200, 200, 217, 217, 218, 218, 250, 250, 252, 252, 268, 268, 281, 281, 289, 289, 311, 311, 312, 312, 336, 336, 360, 360, 375, 375, 381, 381, 390, 390, 395, 395, 405, 405, 421, 421, 421, 421, 438, 438, 459, 459, 475, 475, 484, 484, 489, 489, 492, 492, 507, 507, 522, 522, 527, 527, 552, 552, 566, 566, 572, 572, 587, 587, 590, 590, 633, 633, 652, 652, 848, 848, 855, 855, 882, 882, 896, 896, 908, 908, 915, 915, 981, 981, 986, 986], "q = (0, 0, 1/2)": [122, 122, 125, 125, 139, 139, 152, 152, 179, 179, 189, 189, 204, 204, 234, 234, 246, 246, 252, 252, 268, 268, 281, 281, 293, 293, 301, 301, 318, 318, 346, 346, 356, 356, 368, 368, 380, 380, 387, 387, 399, 399, 410, 410, 414, 414, 424, 424, 441, 441, 459, 459, 472, 472, 481, 481, 488, 488, 497, 497, 508, 508, 525, 525, 540, 540, 543, 543, 556, 556, 565, 565, 590, 590, 597, 597, 632, 632, 654, 654, 846, 846, 857, 857, 882, 882, 898, 898, 902, 902, 925, 925, 970, 970, 992, 992], "q = (1/2, 1/2, 1/2)": [125, 125, 139, 139, 153, 153, 163, 163, 173, 173, 178, 178, 179, 179, 212, 212, 223, 223, 235, 235, 244, 244, 247, 247, 283, 283, 304, 304, 306, 306, 311, 311, 345, 345, 367, 367, 376, 376, 385, 385, 390, 390, 414, 414, 424, 424, 439, 439, 454, 454, 476, 476, 479, 479, 500, 500, 510, 510, 512, 512, 521, 521, 523, 523, 540, 540, 562, 562, 564, 564, 572, 572, 598, 598, 607, 607, 626, 626, 632, 632, 854, 854, 861, 861, 896, 896, 900, 900, 917, 917, 925, 925, 965, 965, 986, 986], "q = (1/2, 0, 1/2)": [125, 125, 132, 132, 139, 139, 154, 154, 176, 176, 179, 179, 195, 195, 205, 205, 220, 220, 227, 227, 243, 243, 267, 267, 291, 291, 300, 300, 304, 304, 319, 319, 351, 351, 366, 366, 379, 379, 383, 383, 392, 392, 408, 408, 418, 418, 433, 433, 453, 453, 465, 465, 484, 484, 493, 493, 509, 509, 517, 517, 526, 526, 533, 533, 542, 542, 550, 550, 571, 571, 575, 575, 594, 594, 606, 606, 629, 629, 632, 632, 852, 852, 864, 864, 896, 896, 899, 899, 914, 914, 929, 929, 961, 961, 988, 988]}, "dispersion_cm-1": {"(ζ, 0, 0)": {"ζ = 0": [0, 0, 0, 103, 128, 131, 149, 150, 156, 161, 182, 190, 205, 217, 221, 230, 236, "…", 925, 936, 943, 1001, 1035], "ζ = 1/4*": [83, 96, 124, 137, 141, 154, 154, 163, 169, 172, 186, 195, 206, 208, 216, "…", 927, 944, 968, 985, 1005], "ζ = 1/2": [102, 110, 120, 133, 161, 161, 163, 169, 182, 187, 197, 201, 202, 204, 217, "…", 946, 950, 954, 969, 981]}, "(0, ζ, 0)": {"ζ = 0": [0, 0, 0, 103, 129, 131, 149, 150, 156, 161, 182, 190, 205, 217, 220, 230, 236, "…", 923, 925, 936, 1034, 1042], "ζ = 1/4*": [34, 36, 63, 92, 105, 140, 149, 161, 164, 172, 177, 184, 206, 211, 218, "…", 924, 925, 934, 1035, 1041], "ζ = 1/2": [66, 66, 71, 71, 121, 121, 156, 156, 168, 168, 194, 194, 203, 203, 217, 217, 225, 225, 249, 249, 268, 268, 287, 287, 302, 302, 307, 307, 326, 326, "…", 897, 897, 903, 903, 921, 921, 930, 930, 1038, 1038]}, "(0, 0, ζ)": {"ζ = 0": [0, 0, 0, 103, 128, 131, 149, 150, 156, 161, 182, 190, 205, 217, 220, 230, 236, "…", 925, 936, 943, 990, 1035], "ζ = 1/4*": [61, 65, 96, 113, 132, 151, 158, 161, 169, 170, 183, 190, 202, 210, 213, "…", 930, 949, 959, 985, 1021], "ζ = 1/2": [122, 122, 125, 125, 139, 139, 152, 152, 179, 179, 189, 189, 204, 204, 234, 234, 246, 246, 252, 252, 268, 268, 281, 281, 293, 293, 301, 301, 318, 318, "…", 898, 898, 902, 902, 925, 925, 970, 970, 992, 992]}}, "density_of_states": {"bin_width_cm-1": 100, "percent_of_modes": [1, 12, 15, 15, 17, 18, 5, 0, 7, 9, 1]}, "mean_frequency_cm-1": 470, "mean_frequency_by_element_cm-1": {"Li": 420, "Mg": 363, "Si": 587, "O": 493}, "debye_temperature_of_the_mean_frequency_K": 902, "widest_gap_cm-1": 176, "branch_groups": [{"branches": 80, "range_cm-1": [0, 666], "kinetic_energy_percent": {"O": 47, "Li": 30, "Mg": 15}}, {"branches": 4, "range_cm-1": [842, 868], "kinetic_energy_percent": {"O": 92}}, {"branches": 12, "range_cm-1": [879, 1042], "kinetic_energy_percent": {"O": 57, "Si": 42}}], "zero_point_energy_meV_per_atom": 87.5, "vibrational_free_energy_meV_per_atom": {"50 K": 87, "100 K": 87, "200 K": 82, "298 K": 71, "600 K": 6, "1000 K": -133}, "vibrational_entropy_J_per_K_mol_atoms": {"50 K": 0.4, "100 K": 2.2, "200 K": 7.8, "298 K": 13.5, "600 K": 27.2, "1000 K": 39.0}, "isochoric_heat_capacity_J_per_K_mol_atoms": {"50 K": 1.1, "100 K": 4.7, "200 K": 11.9, "298 K": 16.5, "600 K": 22.0, "1000 K": 23.8}, "isochoric_specific_heat_at_298_K_J_per_g_K": 1.01, "mean_on_site_force_constant_N_per_m": {"Li": 78, "Mg": 229, "Si": 744, "O": 294}, "rms_displacement_along_one_axis_at_298_K_Å": {"Li": 0.105, "Mg": 0.08, "Si": 0.066, "O": 0.083}, "rms_displacement_along_one_axis_at_0_K_Å": {"Li": 0.081, "Mg": 0.051, "Si": 0.041, "O": 0.056}, "rms_displacement_by_axis_at_298_K_Å": {"Li": {"a": 0.112, "b": 0.102, "c": 0.107}, "Mg": {"a": 0.087, "b": 0.074, "c": 0.085}, "Si": {"a": 0.066, "b": 0.065, "c": 0.069}, "O": {"a": 0.087, "b": 0.081, "c": 0.086}}}, "structure": {"cell": {"a": 4.982, "b": 10.675, "c": 7.974, "beta": 128.15}, "sites": [["Li", "4e", 0.0343, 0.0742, 0.2373], ["Li", "4e", 0.1884, 0.1621, 0.9969], ["Mg", "4e", 0.3089, 0.6652, 0.0005], ["Si", "4e", 0.4357, 0.0866, 0.749], ["O", "4e", 0.1054, 0.0902, 0.7473], ["O", "4e", 0.2455, 0.6605, 0.5391], ["O", "4e", 0.329, 0.1593, 0.5336], ["O", "4e", 0.4566, 0.0579, 0.2489]], "relaxed_in": "r²SCAN", "starting_structure": "a measured one from the Crystallography Open Database"}, "ground_state": {"method": "r²SCAN", "program": "dft", "energy_above_hull_meV_per_atom": 0, "magnetic_order": "none"}, "notes_on_the_results": {"notes": ["The zone's boundary is listed only where a wave doubles the cell. The softest mode there has 50% of its kinetic energy on O, 22% on Si, 18% on Mg and 10% on Li."]}, "run_times": {"this_property": ["r²SCAN single point (32 atoms, 32 k-points): 24 s on 4 vCPUs (AMD EPYC).", "r²SCAN single point, 216 runs: from 5 s (32 atoms, 32 k-points) to 25 s (64 atoms, 16 k-points) on 16 vCPUs (AMD EPYC), summing to 49 min.", "r²SCAN DFPT permittivity and Born charges with their ground state (32 atoms, 36 k-points, further k-points of its own for the field's response): 23 s on 16 vCPUs (AMD EPYC).", "phonopy, phonon spectrum and thermal properties from given force constants (32 atoms): 11 s on 4 vCPUs (AMD EPYC).", "phonopy, phonon density of states from given force constants (32 atoms): 5 s on 4 vCPUs (AMD EPYC).", "phonopy, phonon dispersion from given force constants (32 atoms): 2 s on 4 vCPUs (AMD EPYC).", "Together these used 13 vCPU-hours."]}}